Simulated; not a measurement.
{"formula": "GaP", "space_group": "P6_3mc", "property": "point defect", "of": {"defect": "P on Ga's site"}, "method": {"name": "DD-RSH-CAM supercell at one k-point, with the atoms held where r²SCAN left them after a search in PBEsol, and corrected for its size", "program": "VASP 6.6.1, with our DFT code for the band gap and the permittivities, and pydefect 0.10.1 for the correction", "known_error": "This sort of defect wasn't checked systematically, but donors' levels deeper than 0.1 eV were 0.4 eV from measured ones on average, and anion vacancies' 0.2 eV."}, "notes": ["Charges from +2 to −2 were calculated, in a supercell of 48 atoms whose images lie 10.0 Å apart. There, at one mean-value k-point, away from Γ, VASP relaxed 19 defect structures with PBEsol, and then, with r²SCAN, the best at each charge that the defect held. A relaxation stops, often at its first step in the second functional, once it is predicted to gain under 4 meV more in the first or 8 meV in the second, and that gain is counted. One that runs out of steps may have up to 50 meV left. The size correction (after Kumagai and Oba) uses a static permittivity of 10.9 to 11.6 by axis.", "Only the nearest neighbours are listed, so longer bonds may be left out.", "The remaining notes are on the crystal's structure and ground state.", "The gap in r²SCAN is typically 20 to 30% too narrow, by our tests."], "caution": "Some of these results are doubtful; see the notes after them.", "structure": {"cell": {"a": 3.844, "c": 6.334}, "sites": [["Ga", "2b", "1/3", "2/3", 0], ["P", "2b", "1/3", "2/3", 0.3739]], "relaxed_in": "r²SCAN", "starting_structure": "a calculated one from the Open Quantum Materials Database"}, "values": {"host_band_gap_eV": 2.29, "stable_charges": [2, 1, 0, -1], "transition_levels": [{"charges": "+2/+1", "above_valence_band_eV": 1.01, "below_conduction_band_eV": 1.28}, {"charges": "+1/0", "above_valence_band_eV": 1.13, "below_conduction_band_eV": 1.17}, {"charges": "0/-1", "above_valence_band_eV": 1.98, "below_conduction_band_eV": 0.31}]}, "ground_state": {"method": "r²SCAN", "program": "our DFT code", "energy_above_hull_meV_per_atom": 10, "magnetic_order": "none"}, "notes_on_the_results": {"notes": ["VASP then ran DD-RSH-CAM on five of the defect's structures and on the perfect cell, with the atoms held. Those are the states that were stable in r²SCAN or might become so, and the hybrid hasn't tested any other charge. The valence-band top is the perfect cell's highest level, moved by r²SCAN's step from its k-point to the true top, and the gap of 2.3 eV is DD-RSH-CAM's by our DFT code. DD-RSH-CAM's share of exact exchange falls from 100% at short range to 11% at long range, which is the inverse of the crystal's electronic permittivity, and is half way between at 0.4 Å.", "As the Fermi level rises through the gap, the defect's charge goes from +2 to +1, then 0, then −1. (+2/+1) lies 1.01 eV above the valence-band top and 1.28 eV below the conduction-band bottom. (+1/0) lies 1.13 eV above the valence-band top and 1.17 eV below the conduction-band bottom. (0/−1) lies 1.98 eV above the valence-band top and 0.31 eV below the conduction-band bottom.", "Counting from the valence-band top, the study from r²SCAN's energies, in HSE06's gap of 2.2 eV, has (+2/+1) at 0.85 eV; (+1/0) at 0.98 eV; (0/−1) at 1.80 eV. That puts (+2/+1) 1.31 eV, (+1/0) 1.19 eV and (0/−1) 0.36 eV below HSE06's conduction-band bottom.", "At a charge of +2, it has 4 P at 2.23 to 2.26 Å, where Ga had 4 P at 2.36 Å. At a charge of +1, with one unpaired electron and 79% of the atoms' spin on five P, it has 4 P at 2.29 to 2.35 Å, where Ga had 4 P at 2.36 Å. At a charge of 0, it has 3 P at 2.20 to 2.24 Å, where Ga had 4 P at 2.36 Å (of which 1 P is now 3.50 Å away), and lies 1.3 Å off the site. At a charge of −1, with one unpaired electron and 39% of the atoms' spin on one P, it has 3 P at 2.29 Å, where Ga had 4 P at 2.36 Å (of which 1 P is now 3.24 Å away), and lies 1.0 Å off the site.", "The charge +1 is stable by only 0.06 eV, which is within this method's error, so it may not be stable at all.", "The remaining notes are on the crystal's structure and ground state.", "The crystal lies 10 meV per atom above another structure of this formula, a measured one (COD 9008846) in space group F-43m."]}, "run_times": {"this_property": ["Our DFT code, r²SCAN DFPT permittivity and Born charges with their ground state (4 atoms, 245 k-points, 600-point k-mesh for the density and further k-points of its own for the field's response): 7 s on 16 vCPUs (AMD EPYC).", "Our DFT code, RPA@r²SCAN dielectric matrix at one q-point with its ground state (4 atoms, 2×2×2 k-mesh, 727 empty bands, 150 eV screening cutoff): 6 s on 4 vCPUs (AMD EPYC).", "Our DFT code, DD-RSH-CAM single point (4 atoms, 144 k-points): 11 s on 16 vCPUs (AMD EPYC).", "Our DFT code, DD-RSH-CAM's screened stand-in single point with band energies (4 atoms, 144 k-points, bands at 2 k-points): 16 s on 16 vCPUs (AMD EPYC).", "Our DFT code, r²SCAN single point (4 atoms, 144 k-points): 5 s on 4 vCPUs (Intel Xeon Platinum 8375C).", "Our DFT code, HSE06 single point with band energies (4 atoms, 144 k-points, bands at 2 k-points): 13 s on 16 vCPUs (AMD EPYC).", "Our DFT code, r²SCAN single point with band energies (4 atoms, 320 k-points, bands at 4 k-points): 5 s on 4 vCPUs (AMD EPYC).", "Our DFT code, r²SCAN DFPT Γ-point phonons, permittivity and Born charges with their ground state (4 atoms, 245 k-points, 600-point k-mesh for the density and further k-points of its own for the field's response): 34 s on 4 vCPUs (AMD EPYC).", "pydefect, finite-size charge corrections, 22 runs: 2 to 3 s each on 4 vCPUs (AMD EPYC), summing to 53 s.", "Its runs, timed or not, include those on the perfect crystal, and the semilocal search for the defect's structures."]}}